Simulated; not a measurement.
{"formula": "Zr2InSb2", "space_group": "P4/mbm", "property": "optical response and colour of a metal", "method": {"name": "r²SCAN", "program": "dft", "known_error": "In our tests on 21 metals, its reflectance near 633 nm missed the measured one by 4 percentage points in the median, but by 19 to 28 in copper, TiN and AuAl₂, and in an earlier test by 38 in VN."}, "notes": ["The spectrum is that of independent particles, without local fields or spin–orbit coupling. The free electrons' damping isn't calculated, but taken as 0.1 eV. The transitions between bands are smeared by 0.1 eV, and their lifetimes, which would smooth peaks and dips, are left out.", "A reflectance is a flat surface's at normal incidence, and the colour is that of its mirror reflection in daylight. They and ε are means over polarisations. The film is free-standing and has that mean ε, and the sunlight is AM1.5G. The sphere is far smaller than the wavelength, and a value for a range is a mean over photon energy. The dip is the lowest clear local minimum from 390 to 750 nm, and its place is only rough.", "The lowest plasmon is taken as the first energy at which ε₁ rises through zero with an ε₂ under 2, or under 5 if that zero is sharp. The strongest peak of energy loss can lie far higher. Over 8 eV ε₁ often grazes zero, so the plasmon can be many eV wide, and another zero could have counted. Its energy hasn't been tested against measurement."], "values": {"unscreened_plasma_energy_of_free_electrons_eV": 2.61, "least_unscreened_plasma_energy_over_polarisations_eV": 2.47, "polarisation_of_plasmon_and_onset": "along c", "lowest_plasmon_eV": 15.59, "interband_onset_eV": null, "reflectance_percent": {"450 nm": 48, "550 nm": 46, "633 nm": 50, "650 nm": 50}, "permittivity_at_633_nm": {"ε1": 8.1, "ε2": 21}, "dip_in_reflectance": {"wavelength_nm": 530, "reflectance_percent": 45}, "interband_ε2": {"0.5 eV": 39, "0.75 eV": 27, "1 eV": 17, "1.25 eV": 21, "1.5 eV": 23, "2 eV": 21, "3 eV": 20, "5 eV": 11}, "colour_CIELAB": {"L*": 74, "a*": 4, "b*": -1, "C*": 4}, "sunlight_absorbed_by_an_opaque_piece_percent": 50, "daylight_through_a_10_nm_film_percent": 24, "width_of_hyperbolic_range_eV": 0.0, "absorption_of_a_small_sphere_in_water_um2_per_um3": {"400 to 700 nm": 11, "700 to 1350 nm": 4.6}, "mean_interband_ε2_from_800_to_2500_nm": 24}, "structure": {"cell": {"a": 7.879, "c": 3.863}, "sites": [["Zr", "4g", 0.1469, 0.6469, 0], ["In", "2a", 0, 0, 0], ["Sb", "4h", 0.3498, 0.8498, 0.5]], "relaxed_in": "r²SCAN", "starting_structure": "a calculated one from the Alexandria database"}, "ground_state": {"method": "r²SCAN", "program": "dft", "energy_above_hull_meV_per_atom": 105, "magnetic_order": "none"}, "notes_on_the_results": {"notes": ["The free electrons' plasma energy is 2.61 eV (2.5 across c and 2.9 along c). The plasmon is given for light polarised along c, where the crystal conducts best. That polarisation's ε₁ first rises through zero at 0.46 eV, but with an ε₂ of 55 that is too damped to count as a plasmon. The lowest zero that is sharp, or has little loss, is the plasmon at 15.59 eV.", "Up to 8 eV, the mean ε₂ of the transitions between bands has a local peak of 23 at 1.5 eV. For light polarised along c, the ε₂ of the transitions between bands is already over 1 at 0.3 eV, the lowest energy that is looked at, so no onset is given. A clear window, in which it stays under 1 just above the plasmon, is looked for only where the plasmon lies under 5 eV.", "At 633 nm, depending on the polarisation, it reflects 52% across c and 47% along c, a contrast of 5 points.", "The absorption of a small sphere of it in water has no strong, clear peak between 0.5 and 5 eV, but rises to 47 μm² per μm³ by 5 eV. The sphere's plasmon needs ε₁ near −3.5 and a small ε₂.", "From 3.65 eV to 4.37 eV, ε₁ is negative for one polarisation and positive for another, and that is the widest of several such stretches. But to count as hyperbolic it has to be larger in size than ε₂ in both, and no such range is 0.05 eV wide. Within that stretch it comes nearest at 3.92 eV, where ε is −2.4 + 16i across c and 1.7 + 14i along c."]}, "run_times": {"this_property": ["r²SCAN single point with independent-particle optics (10 atoms, 252 k-points, 63-point k-mesh for the optics, 155 bands, k·p interpolation between the k-points): 98 s on 4 vCPUs (Intel Xeon)."]}}